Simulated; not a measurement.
{"formula": "Pb3Mg3(TeO6)(PO4)2", "space_group": "P321", "property": "relaxed structure and formation energy", "method": {"name": "r²SCAN", "program": "dft", "known_error": "On oxides and halides in our tests, it missed measured formation enthalpies by 0.07 eV per atom and volumes by 1% on average. Its competing phases and elements may have used any of our builds. Put on one zero, their energies agreed within 0.13 meV per atom in nine of ten, but about one magnetic run in fifty ended in another state."}, "notes": ["A learned potential took the relaxation's first steps, and DFT finished it. No distortion of lower symmetry was looked for, except any that an order of spins or orbitals brings, so the crystal may be unstable against one.", "The values with spin–orbit coupling rest on a further run, with no atom moved. All the others leave it out. In our tests on four compounds of Pb, formation energies lay 0.12 eV per atom below measured enthalpies on average without the coupling, and 0.03 below with it.", "The hull is built from a list of measured and predicted phases of these elements, in the same method. Most of those were relaxed by a learned potential and then loosely by DFT, which in a few left the potential's cell as it was.", "Without spin–orbit coupling, which lowers free atoms of Tl, Pb, Bi and Po, the cohesive energy is too high.", "A label such as O1 counts that element's sites, in the structure's order.", "Our list of phases has no other structure of this formula, so none was compared.", "The gap in r²SCAN is typically 20 to 30% too narrow, by our tests.", "With spin–orbit coupling a gap in r²SCAN is usually too narrow, so it needn't be nearer the real one than the gap without."], "structure": {"cell": {"a": 8.426, "c": 5.217}, "sites": [["Pb", "3e", 0.4026, 0, 0], ["Mg", "3f", 0.7493, 0, 0.5], ["P", "2d", "1/3", "2/3", 0.5472], ["Te", "1a", 0, 0, 0], ["O", "2d", "1/3", "2/3", 0.2542], ["O", "6g", 0.0878, 0.213, 0.2147], ["O", "6g", 0.1954, 0.7199, 0.6576]], "relaxed_in": "r²SCAN", "before_relaxation": {"source": "a measured one from the Crystallography Open Database", "space_group": "P321", "cell": {"a": 8.407, "c": 5.216}, "sites": [["Pb", "3e", 0.4036, 0, 0], ["Mg", "3f", 0.7503, 0, 0.5], ["P", "2d", "1/3", "2/3", 0.5431], ["Te", "1a", 0, 0, 0], ["O", "2d", "1/3", "2/3", 0.2502], ["O", "6g", 0.0874, 0.2127, 0.2141], ["O", "6g", 0.1942, 0.7171, 0.6521]]}}, "values": {"formation_energy_eV_per_atom": -2.194, "energy_above_hull_meV_per_atom": 0, "cohesive_energy_eV_per_atom": 4.91, "band_gap_eV": 3.91, "gap_is_direct": false, "least_direct_gap_eV": 4.1, "density_g_per_cm3": 5.74, "volume_Å3_per_atom": 13.94, "magnetic_order": "none", "formation_energy_with_spin_orbit_eV_per_atom": -2.147, "band_gap_with_spin_orbit_eV": 3.65, "least_direct_gap_with_spin_orbit_eV": 3.84, "dimensions_of_bonding": 3, "is_polar": false, "nearest_neighbours_Å": {"P–O": 1.53, "Te–O": 1.92, "Mg–O": 1.94, "Pb–O": 2.35}, "neighbours": {"Pb": "8 O (2 at 2.35 and 6 at 2.77 to 2.94 Å, the nearest two 67° apart)", "Mg": "4 O (2 at 1.94 and 2 at 1.96 Å) [MgO₄ tetrahedron, angles 103 to 128°]", "P": "4 O (1 at 1.53 and 3 at 1.55 Å)", "Te": "6 O at 1.92 Å [TeO₆ octahedron, angles 84 to 98°]", "O1": "1 P at 1.53 Å and 3 Pb at 2.89 Å", "O2": "1 Te at 1.92 Å, 1 Mg at 1.94 Å and 1 Pb at 2.35 Å", "O3": "1 P at 1.55 Å, 1 Mg at 1.96 Å and 2 Pb at 2.77 and 2.94 Å"}, "shortest_distances_of_other_pairs_Å": {"Mg–Mg": 3.66, "Pb–Mg": 3.92}, "lowest_mixture_of_other_formulas": [{"formula": "Pb3(PO4)2", "space_group": "C2/c", "share_of_atoms": 0.565, "formation_energy_eV_per_atom": -2.068, "structure_is_from": "the Materials Project"}, {"formula": "Mg3TeO6", "space_group": "R-3", "share_of_atoms": 0.435, "formation_energy_eV_per_atom": -2.336, "structure_is_from": "the Materials Project"}], "energy_above_that_mixture_meV_per_atom": -9}, "measured": ["Measured at an unlisted temperature: a = 8.407 Å and c = 5.216 Å (Yu et al., Journal of the American Chemical Society, 2016; COD 4125024). The relaxed volume is 0.5% larger. In the measured cell, the relaxed fractional coordinates put every atom within 0.04 Å of its measured place.", "Measured: band gap 4.96 eV (trigonal).", "Measured: density 5.763 g/cm³ (trigonal, X-ray density, X-ray diffraction).", "Measured: volume 13.88 Å³/atom (296 K, diffraction)."], "notes_on_the_results": {"notes": ["Through its 8 O, Pb shares edges with 4 Pb, 2 P and 1 Te, and corners with 6 Mg and 2 P. Through its 4 O, Mg shares corners with 6 Pb, 2 P and 2 Te. Through its 4 O, P shares edges with 3 Pb, and corners with 3 Pb and 3 Mg. Through its 6 O, Te shares edges with 3 Pb, and corners with 6 Mg.", "The formation energy is relative to fcc Pb, hcp Mg, black P (measured enthalpies usually start from red P or else from white P, which lies higher), trigonal Te and O₂ molecules.", "The relaxed crystal is itself among the listed phases, and the Materials Project or the COD lists a sample in its space group.", "No moments survive from a start with parallel spins.", "The band gap is indirect, from a point near k = (0, 0, 0.17) to A. The least direct gap lies at a point near k = (0, 0, 0.46). Here k is in the reciprocal axes of the conventional cell."]}, "run_times": {"relaxation_and_ground_state": ["The learned potential PET-MAD, first guess at the structure, which DFT may not use (23 atoms): 12 s on 4 vCPUs (AMD EPYC).", "r²SCAN single point, 2 runs (23 atoms, 36 k-points): 14 s and 30 s (spin-polarised) on 4 vCPUs (AMD EPYC).", "r²SCAN single point (23 atoms, 175 k-points): 13 s on 16 vCPUs (AMD EPYC).", "r²SCAN relaxation (23 atoms, 36 k-points, 7 steps): 16 s on 16 vCPUs (AMD EPYC).", "r²SCAN single point with band energies (23 atoms, 36 k-points, bands at 59 k-points): 18 s on 16 vCPUs (AMD EPYC).", "r²SCAN single point with band energies, 2 runs (23 atoms, 36 k-points): 20 s (bands at 13 k-points) and 21 s (bands at 9 k-points) on 4 vCPUs (AMD EPYC).", "r²SCAN+SOC single point with band energies, 2 runs (23 atoms, 36 k-points): 29 s (with a search for the band edges over many further k-points) and 33 s (bands at 13 k-points) on 16 vCPUs (AMD EPYC).", "Together these used 36 vCPU-minutes."]}}